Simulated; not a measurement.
{"formula": "Ba2Rh3Ge", "space_group": "R-3m", "property": "relaxed structure and formation energy", "method": {"name": "r²SCAN", "program": "dft", "known_error": "On alloys and other crystals with few anions or none in our tests, it missed measured formation enthalpies by 0.05 eV per atom and volumes by 1.5% on average. Its competing phases and elements may have used any of our builds. Put on one zero, their energies agreed within 0.13 meV per atom in nine of ten, but about one magnetic run in fifty ended in another state."}, "notes": ["A learned potential took the relaxation's first steps, and DFT finished it. No distortion of lower symmetry was looked for, except any that an order of spins or orbitals brings, so the crystal may be unstable against one.", "In our tests the cohesive energies of 22 transition metals missed by 0.4 eV per atom on average, and a compound carries its elements' errors in proportion.", "The states at the Fermi level are averaged over about 0.1 eV.", "The formation energy is relative to bcc Ba, fcc Rh and diamond Ge.", "Our list of phases has no other structure of this formula, so none was compared."], "structure": {"cell": {"a": 5.86, "c": 12.364}, "sites": [["Ba", "6c", 0, 0, 0.3686], ["Rh", "9d", 0.5, 0, 0.5], ["Ge", "3a", 0, 0, 0]], "relaxed_in": "r²SCAN", "before_relaxation": {"source": "a calculated one from the Alexandria database", "space_group": "R-3m", "cell": {"a": 5.895, "c": 12.645}, "sites": [["Ba", "6c", 0, 0, 0.3704], ["Rh", "9d", 0.5, 0, 0.5], ["Ge", "3a", 0, 0, 0]]}}, "values": {"formation_energy_eV_per_atom": -0.419, "energy_above_hull_meV_per_atom": 63, "cohesive_energy_eV_per_atom": 4.46, "band_gap_eV": 0.0, "states_at_fermi_level_per_eV_per_atom": 0.45, "unenhanced_sommerfeld_coefficient_mJ_per_K2_per_mol_of_atoms": 1.06, "density_g_per_cm3": 8.89, "volume_Å3_per_atom": 20.42, "magnetic_order": "none", "dimensions_of_bonding": 3, "is_polar": false, "nearest_neighbours_Å": {"Rh–Ge": 2.67, "Ba–Rh": 3.02}, "neighbours": {"Ba": "9 Rh (3 at 3.02 and 6 at 3.35 Å), 4 Ba (1 at 3.25 and 3 at 3.49 Å) and 3 Ge at 3.41 Å", "Rh": "2 Ge at 2.67 Å, 4 Rh at 2.93 Å and 6 Ba (2 at 3.02 and 4 at 3.35 Å)", "Ge": "6 Rh at 2.67 Å and 6 Ba at 3.41 Å [icosahedron]"}, "lowest_mixture_of_other_formulas": [{"formula": "BaRh2", "space_group": "P4_332", "share_of_atoms": 0.5, "formation_energy_eV_per_atom": -0.195, "structure_is_from": "our own calculations"}, {"formula": "BaRhGe", "space_group": "P4/nmm", "share_of_atoms": 0.5, "formation_energy_eV_per_atom": -0.769, "structure_is_from": "OQMD"}], "energy_above_that_mixture_meV_per_atom": 63}, "notes_on_the_results": {"notes": ["The hull is built from a list of measured and predicted phases of these elements, in the same method. Most of those were relaxed by a learned potential and then loosely by DFT, which in a few left the potential's cell as it was. Where a further search of such a phase's structure and magnetic order ended lower and lowers the hull, that result counts.", "No lower state came from starting with parallel spins."]}, "run_times": {"relaxation_and_ground_state": ["The learned potential PET-MAD, first guess at the structure, which DFT may not use (6 atoms): 13 s on 4 vCPUs (AMD EPYC).", "r²SCAN single point, 5 runs (6 atoms): from 9 s (7×7×7 k-mesh, light settings) to 19 s (784 k-points) on 4 vCPUs (Intel Xeon), summing to 74 s.", "r²SCAN relaxation (6 atoms, 7×7×7 k-mesh, 6 steps): 14 s on 4 vCPUs (Intel Xeon).", "r²SCAN single point with band energies (6 atoms, 500 k-points, bands at 247 k-points): 51 s on 4 vCPUs (Intel Xeon).", "Together these used 10 vCPU-minutes."]}}